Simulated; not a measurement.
{"formula": "SrCaZnSbP", "space_group": "Cmc2_1", "property": "Seebeck coefficient against doping and temperature", "of": {"carriers": "electrons"}, "method": {"name": "Boltzmann equation at a constant relaxation time, on r²SCAN's bands with spin–orbit coupling and without rVV10", "program": "The DFT code and BoltzTraP2 26.3.1", "known_error": "In our tests on 18 doped crystals with gaps under 1 eV in r²SCAN, it missed 76 measured coefficients by 24 μV/K in the median, and nine in ten by under 100. Our checks add no k-points between the lines that a note describes, so a value can occasionally be off by several times what they show, above all where many bands cross near an edge, as in a supercell."}, "notes": ["The undoped values hang on the gap, and the coefficient above all on the assumption that electrons and holes have the same relaxation time. At 300 K they hold only for a perfect crystal, since a real one's defects can outnumber so few carriers.", "Each mass is that of one parabolic band with as many electrons and the same conductivity or Seebeck coefficient. Those are of the electrons alone, and count the undoped crystal's own among them.", "The values without an axis are for grains of all orientations side by side.", "While one sign of carrier conducts, the coefficient depends on how the relaxation time changes with energy, and not on its length. The second set of values has scattering in proportion to the density of states, which in doped crystals missed measurements by more, nearly always falling short, and sometimes had the wrong sign.", "The highest power factor is sought among the dopings of 10¹⁷ to 10²¹ per cm³ that give the coefficient the carriers' own sign, and leave the Fermi level within 0.5 eV of the gap.", "Doping only moves the Fermi level in the static crystal's bands, which is crude at 10²¹ per cm³. Phonon drag and polarons are left out, and whether the crystal can be so doped or so heated isn't calculated."], "caution": "Some of these results are doubtful; see the notes after them.", "structure": {"cell": {"a": 4.272, "b": 17.81, "c": 7.123}, "sites": [["Sr", "4a", 0, 0.0093, 0], ["Ca", "4a", 0, 0.1915, 0.2372], ["Zn", "4a", 0, 0.3642, 0.0627], ["Sb", "4a", 0, 0.1708, 0.7522], ["P", "4a", 0, 0.4225, 0.7712]], "relaxed_in": "r²SCAN+rVV10", "starting_structure": "a calculated one from the Open Quantum Materials Database"}, "values": {"net_doping_per_cm3": [1e+18, 1e+19, 1e+20, 1e+21], "seebeck_coefficient_microvolt_per_K": {"300 K": [-493, -299, -120, -17], "600 K": [13, -332, -179, -39], "900 K": [86, -84, -208, -63]}, "seebeck_coefficient_with_scattering_by_density_of_states_microvolt_per_K": {"300 K": [-440, -256, -103, -5], "600 K": [265, -187, -161, -13], "900 K": [199, 135, -167, -24]}, "seebeck_coefficient_by_axis_microvolt_per_K": {"a": {"300 K": [-498, -304, -123, -17], "600 K": [125, -312, -182, -42], "900 K": [161, 7, -207, -68]}, "b": {"300 K": [-456, -262, -85, -22], "600 K": [131, -273, -143, -52], "900 K": [185, 52, -172, -94]}, "c": {"300 K": [-498, -303, -122, -15], "600 K": [-260, -362, -182, -34], "900 K": [-148, -267, -215, -54]}}, "conductivity_over_relaxation_time_1e18_per_ohm_m_s": {"300 K": [0.045, 0.45, 4.2, 30], "600 K": [0.18, 0.44, 4.0, 31], "900 K": [0.89, 0.86, 3.8, 30]}, "conductivity_over_relaxation_time_by_axis_1e18_per_ohm_m_s": {"a": {"300 K": [0.057, 0.57, 5.5, 42], "600 K": [0.31, 0.59, 5.3, 42], "900 K": [1.7, 1.4, 5.2, 43]}, "b": {"300 K": [0.016, 0.15, 1.1, 4.2], "600 K": [0.06, 0.11, 0.87, 4.4], "900 K": [0.31, 0.25, 0.76, 4.8]}, "c": {"300 K": [0.062, 0.62, 6.0, 45], "600 K": [0.15, 0.61, 5.8, 45], "900 K": [0.67, 0.9, 5.5, 44]}}, "undoped_seebeck_coefficient_microvolt_per_K": {"300 K": 265, "600 K": 144, "900 K": 104}, "undoped_seebeck_coefficient_with_scattering_by_density_of_states_microvolt_per_K": {"300 K": 550, "600 K": 292, "900 K": 202}, "undoped_seebeck_coefficient_by_axis_microvolt_per_K": {"a": {"300 K": 406, "600 K": 229, "900 K": 174}, "b": {"300 K": 315, "600 K": 231, "900 K": 196}, "c": {"300 K": -146, "600 K": -132, "900 K": -128}}, "undoped_conductivity_over_relaxation_time_1e18_per_ohm_m_s": {"300 K": 0.0031, "600 K": 0.19, "900 K": 0.91}, "undoped_conductivity_over_relaxation_time_by_axis_1e18_per_ohm_m_s": {"a": {"300 K": 0.0059, "600 K": 0.37, "900 K": 1.8}, "b": {"300 K": 0.0012, "600 K": 0.071, "900 K": 0.32}, "c": {"300 K": 0.0022, "600 K": 0.14, "900 K": 0.66}}, "undoped_carriers_of_each_sign_per_cm3": {"300 K": 1.9e+16, "600 K": 1.3e+18, "900 K": 6.9e+18}, "fermi_level_above_the_conduction_band_bottom_eV": {"300 K": [-0.08, -0.02, 0.07, 0.41], "600 K": [-0.19, -0.1, 0.04, 0.41], "900 K": [-0.22, -0.17, 0.0, 0.4]}, "conductivity_mass_in_electron_masses": {"300 K": [0.62, 0.63, 0.67, 0.92], "600 K": [0.68, 0.68, 0.71, 0.92], "900 K": [0.73, 0.73, 0.74, 0.93]}, "seebeck_mass_in_electron_masses": {"300 K": [1.0, 1.0, 0.97, 0.55], "600 K": [0.91, 0.9, 0.86, 0.64], "900 K": [0.82, 0.82, 0.79, 0.71]}, "highest_power_factor_over_relaxation_time_1e10_W_per_m_K2_s": {"300 K": 6.3, "600 K": 13, "900 K": 19}, "doping_at_that_power_factor_per_cm3": {"300 K": 6e+19, "600 K": 1e+20, "900 K": 2e+20}, "seebeck_coefficient_at_that_power_factor_microvolt_per_K": {"300 K": -153, "600 K": -166, "900 K": -161}, "gap_of_these_bands_eV": 0.33}, "ground_state": {"method": "r²SCAN+rVV10", "program": "dft", "energy_above_hull_meV_per_atom": 55, "magnetic_order": "none"}, "notes_on_the_results": {"notes": ["The undoped crystal's own electrons and holes change the coefficient by 10 μV/K or more up to 10¹⁹ per cm³ at 600 K and up to 10¹⁹ at 900 K, and the second set's often at heavier doping and lower temperature too. Those values, of which some even have their sign reversed, hang on the gap, and on giving electrons and holes the same relaxation time. r²SCAN usually makes a gap too narrow. HSE06 gives these bands a gap of 0.61 eV.", "The bands have a gap of 0.33 eV, against a gap of 0.37 eV without spin–orbit coupling.", "Within 0.3 eV of their bottom, the conduction bands have minima at a point near k = (0.46, 0, 0) (2 valleys). Here k is in the reciprocal axes of the conventional cell. Valleys with a barrier of under 15 meV between them count as one. Where two bands cross, the interpolation can make the crossing look like a valley.", "The sums count the calculated bands' states within 1.2 eV of the band edges, with BoltzTraP2's limit on the Fermi function's argument (fd._FD_XMAX) set to 60. For the second set, our script finds the mean squared velocity at each energy in bins of 0.005 meV, on up to eight randomly shifted k-meshes.", "BoltzTraP2 interpolated the bands from 496 k-points that symmetry leaves distinct, and misses further points near the edges by about 1 meV. The crystal's lattice planes lie up to 8.9 Å apart, so each k-point near a band edge was put on a line of 12 across the zone, at right angles to those planes. As a check, the sums were repeated with lines of half as many, and with a Fourier series that is smoother from one line to the next, each time with other random shifts. That changes the given tables of Seebeck coefficients and conductivities by 1% or less, with a coefficient's size taken as at least 86 μV/K and at most 500.", "The remaining notes are on the crystal's structure and ground state.", "In r²SCAN+rVV10, a gap as narrow as this crystal's is often half the real one, or less."]}, "run_times": {"this_property": ["r²SCAN single point, 2 runs (10 atoms): 10 s (40 k-points) and 20 s (162 k-points) on 4 vCPUs (AMD EPYC).", "r²SCAN single point with band energies (10 atoms, 120 k-points, bands at 119 k-points): 16 s on 16 vCPUs (AMD EPYC).", "r²SCAN single point with band energies, 2 runs (10 atoms, 120 k-points): 19 s (bands at 7 k-points) and 20 s (bands at 24 k-points) on 4 vCPUs (AMD EPYC).", "r²SCAN+SOC single point with band energies, 4 runs (10 atoms, 80 k-points): from 25 s (bands at 43 k-points) to 40 s (bands at 103 k-points) on 16 vCPUs (AMD EPYC), summing to 2.0 min.", "r²SCAN+SOC single point with band energies, 2 runs (10 atoms, 80 k-points, bands at 126 k-points): 4.7 to 6.0 min each on 4 vCPUs (Intel Xeon).", "BoltzTraP2, band interpolation and Boltzmann transport, 3 runs (10 atoms, 12 bands): from 19 s to 31 s (both of those: 496 irreducible k-points) on 4 vCPUs (AMD EPYC), summing to 79 s.", "BoltzTraP2, band interpolation and search for valleys (10 atoms, 12 bands, 250 irreducible k-points): 7 s on 4 vCPUs (Intel Xeon).", "Together these used 90 vCPU-minutes."]}}